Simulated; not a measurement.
{"series": "The ions of LaCl₃₋ₙ(SH)ₙ, in the gas", "what_changes": "the number of Cl ligands that SH replaces, n", "about": "These values are gathered from the members' own records, and the series may have further members that aren't given here. A pair of members is compared in the methods that have both. The methods disagree on it if two put it in opposite orders, each by more than any stated margin, and it's otherwise too close to tell if one is within that margin. Signs are counted likewise. A percentage is null where the mean size is within the margin. Agreement between methods doesn't show that they're right.", "quantities": [{"quantity": "the vertical ionisation energy, in eV", "methods_and_checks": ["Single points in PySCF, in a triple-zeta basis with diffuse functions (quadruple zeta for CCSD(T)), on ωB97X-D3(BJ) structures, with a shared spin–orbit shift and, unless the value is vertical, zero-point energy. A member may never have been made. The check that follows covers only the members that are marked as within it. On 24 measured vertical ionisation energies of transition metals' compounds (d⁰ and d¹⁰ halides and oxides, metallocenes and two carbonyls), ωB97M-V is off by a mean of 0.22 eV (2.3%), which passes the limit of 5% that was set beforehand, as do its trends."], "members": [{"member": "LaCl3", "note": "It's within the check.", "ωB97M-V": 11.3, "PBE0-D3(BJ)": 10.7, "r²SCAN-D4": 10.38, "B2GP-PLYP-D3(BJ)": 11.04, "CCSD(T)": 11.32}, {"member": "LaCl2(SH)", "ωB97M-V": 9.81, "PBE0-D3(BJ)": 9.71, "r²SCAN-D4": 9.55, "B2GP-PLYP-D3(BJ)": 9.75, "CCSD(T)": 9.84}, {"member": "La(SH)3", "ωB97M-V": 9.54, "PBE0-D3(BJ)": 8.93, "r²SCAN-D4": 8.67, "B2GP-PLYP-D3(BJ)": 9.21, "CCSD(T)": 9.47}], "agreement": {"margin": 0.05, "all methods": {"on_each_member's_sign": {"agree": 3, "disagree": 0}, "on_each_pair's_order": {"agree": 3, "disagree": 0}}, "PBE0-D3(BJ) against ωB97M-V": {"on_each_member's_sign": {"agree": 3, "disagree": 0}, "on_each_pair's_order": {"agree": 3, "disagree": 0}, "mean_difference": -0.437, "mean_absolute_difference_as_percent_of_the_mean_size": 4.3, "mean_absolute_difference_in_changes_between_members_as_percent_of_their_mean_size": 29.0}, "r²SCAN-D4 against ωB97M-V": {"on_each_member's_sign": {"agree": 3, "disagree": 0}, "on_each_pair's_order": {"agree": 3, "disagree": 0}, "mean_difference": -0.683, "mean_absolute_difference_as_percent_of_the_mean_size": 6.7, "mean_absolute_difference_in_changes_between_members_as_percent_of_their_mean_size": 37.5}, "B2GP-PLYP-D3(BJ) against ωB97M-V": {"on_each_member's_sign": {"agree": 3, "disagree": 0}, "on_each_pair's_order": {"agree": 3, "disagree": 0}, "mean_difference": -0.217, "mean_absolute_difference_as_percent_of_the_mean_size": 2.1, "mean_absolute_difference_in_changes_between_members_as_percent_of_their_mean_size": 15.3}, "CCSD(T) against ωB97M-V": {"on_each_member's_sign": {"agree": 3, "disagree": 0}, "on_each_pair's_order": {"agree": 3, "disagree": 0}, "mean_difference": -0.00667, "mean_absolute_difference_as_percent_of_the_mean_size": 0.4, "mean_absolute_difference_in_changes_between_members_as_percent_of_their_mean_size": 5.7}}}, {"quantity": "the adiabatic ionisation energy, in eV", "methods_and_checks": ["Single points in PySCF, in a triple-zeta basis with diffuse functions (quadruple zeta for CCSD(T)), on ωB97X-D3(BJ) structures, with a shared spin–orbit shift and, unless the value is vertical, zero-point energy. A member may never have been made. Each ion has the lowest form that any start reached. Other isomers weren't searched for, and may lie lower. The check that follows covers only the members that are marked as within it. On 23 measured adiabatic ionisation energies of transition metals' compounds (small oxides, carbonyls, Cp compounds and three monofluorides), ωB97M-V is off by a mean of 0.22 eV (2.9%), which passes the limit of 5% that was set beforehand, as do its trends."], "members": [{"member": "LaCl3", "ωB97M-V": 10.12, "PBE0-D3(BJ)": 9.94, "r²SCAN-D4": 9.87, "B2GP-PLYP-D3(BJ)": 10.11, "CCSD(T)": 10.2}, {"member": "LaCl2(SH)", "ωB97M-V": 8.95, "PBE0-D3(BJ)": 8.81, "r²SCAN-D4": 8.74, "B2GP-PLYP-D3(BJ)": 8.91, "CCSD(T)": 8.99}, {"member": "La(SH)3", "ωB97M-V": 8.41, "PBE0-D3(BJ)": 8.21, "r²SCAN-D4": 8.16, "B2GP-PLYP-D3(BJ)": 8.32, "CCSD(T)": 8.46}], "agreement": {"margin": 0.05, "all methods": {"on_each_member's_sign": {"agree": 3, "disagree": 0}, "on_each_pair's_order": {"agree": 3, "disagree": 0}}, "PBE0-D3(BJ) against ωB97M-V": {"on_each_member's_sign": {"agree": 3, "disagree": 0}, "on_each_pair's_order": {"agree": 3, "disagree": 0}, "mean_difference": -0.173, "mean_absolute_difference_as_percent_of_the_mean_size": 1.9, "mean_absolute_difference_in_changes_between_members_as_percent_of_their_mean_size": 3.5}, "r²SCAN-D4 against ωB97M-V": {"on_each_member's_sign": {"agree": 3, "disagree": 0}, "on_each_pair's_order": {"agree": 3, "disagree": 0}, "mean_difference": -0.237, "mean_absolute_difference_as_percent_of_the_mean_size": 2.6, "mean_absolute_difference_in_changes_between_members_as_percent_of_their_mean_size": 2.3}, "B2GP-PLYP-D3(BJ) against ωB97M-V": {"on_each_member's_sign": {"agree": 3, "disagree": 0}, "on_each_pair's_order": {"agree": 3, "disagree": 0}, "mean_difference": -0.0467, "mean_absolute_difference_as_percent_of_the_mean_size": 0.5, "mean_absolute_difference_in_changes_between_members_as_percent_of_their_mean_size": 4.7}, "CCSD(T) against ωB97M-V": {"on_each_member's_sign": {"agree": 3, "disagree": 0}, "on_each_pair's_order": {"agree": 3, "disagree": 0}, "mean_difference": 0.0567, "mean_absolute_difference_as_percent_of_the_mean_size": 0.6, "mean_absolute_difference_in_changes_between_members_as_percent_of_their_mean_size": 2.3}}}, {"quantity": "the adiabatic electron affinity, in eV", "methods_and_checks": ["Single points in PySCF, in a triple-zeta basis with diffuse functions (quadruple zeta for CCSD(T)), on ωB97X-D3(BJ) structures, with a shared spin–orbit shift and, unless the value is vertical, zero-point energy. A member may never have been made. Each ion has the lowest form that any start reached. Other isomers weren't searched for, and may lie lower. The check that follows covers only the members that are marked as within it. On 36 measured adiabatic electron affinities of transition metals' compounds (mostly oxides and carbonyls, with only two halides), ωB97M-V is off by a mean of 0.20 eV (9.8%), which passes the limit of 12% that was set beforehand, as do its trends."], "members": [{"member": "LaCl3", "ωB97M-V": 1.35, "PBE0-D3(BJ)": 1.46, "r²SCAN-D4": 1.49, "B2GP-PLYP-D3(BJ)": 1.47, "CCSD(T)": 1.49}, {"member": "LaCl2(SH)", "ωB97M-V": 1.3, "PBE0-D3(BJ)": 1.39, "r²SCAN-D4": 1.43, "B2GP-PLYP-D3(BJ)": 1.4, "CCSD(T)": 1.45}, {"member": "La(SH)3", "ωB97M-V": 1.21, "PBE0-D3(BJ)": 1.29, "r²SCAN-D4": 1.34, "B2GP-PLYP-D3(BJ)": 1.3, "CCSD(T)": 1.37}], "agreement": {"margin": 0.05, "all methods": {"on_each_member's_sign": {"agree": 3, "disagree": 0}, "on_each_pair's_order": {"agree": 2, "disagree": 0, "too_close_to_tell": 1}}, "PBE0-D3(BJ) against ωB97M-V": {"on_each_member's_sign": {"agree": 3, "disagree": 0}, "on_each_pair's_order": {"agree": 2, "disagree": 0, "too_close_to_tell": 1}, "mean_difference": 0.0933, "mean_absolute_difference_as_percent_of_the_mean_size": 7.3, "mean_absolute_difference_in_changes_between_members_as_percent_of_their_mean_size": 21.4}, "r²SCAN-D4 against ωB97M-V": {"on_each_member's_sign": {"agree": 3, "disagree": 0}, "on_each_pair's_order": {"agree": 2, "disagree": 0, "too_close_to_tell": 1}, "mean_difference": 0.133, "mean_absolute_difference_as_percent_of_the_mean_size": 10.4, "mean_absolute_difference_in_changes_between_members_as_percent_of_their_mean_size": 7.1}, "B2GP-PLYP-D3(BJ) against ωB97M-V": {"on_each_member's_sign": {"agree": 3, "disagree": 0}, "on_each_pair's_order": {"agree": 2, "disagree": 0, "too_close_to_tell": 1}, "mean_difference": 0.103, "mean_absolute_difference_as_percent_of_the_mean_size": 8.0, "mean_absolute_difference_in_changes_between_members_as_percent_of_their_mean_size": 21.4}, "CCSD(T) against ωB97M-V": {"on_each_member's_sign": {"agree": 3, "disagree": 0}, "on_each_pair's_order": {"agree": 2, "disagree": 0, "too_close_to_tell": 1}, "mean_difference": 0.15, "mean_absolute_difference_as_percent_of_the_mean_size": 11.7, "mean_absolute_difference_in_changes_between_members_as_percent_of_their_mean_size": 14.3}}}, {"quantity": "the peak of the total cross section for ionisation by electrons, in Å²", "methods_and_checks": ["The binary-encounter-Bethe (BEB) model, on PySCF's Hartree–Fock orbitals with its threshold moved to DFT's ionisation energy, or on G₀W₀'s levels from ωB97X-D3(BJ). Both have core potentials beyond Ne. On 1 measured peak cross section of a transition metal's compound, BEB on Hartree–Fock's levels is off by 0.30 Å² (2.0%), but that is too few to judge."], "members": [{"member": "LaCl3", "BEB on Hartree–Fock's levels": 14.4, "BEB on G₀W₀'s levels": 15.9}, {"member": "LaCl2(SH)", "BEB on Hartree–Fock's levels": 15.2, "BEB on G₀W₀'s levels": 17.0}, {"member": "La(SH)3", "BEB on Hartree–Fock's levels": 17.4, "BEB on G₀W₀'s levels": 19.4}], "agreement": {"BEB on G₀W₀'s levels against BEB on Hartree–Fock's levels": {"on_each_member's_sign": {"agree": 3, "disagree": 0}, "on_each_pair's_order": {"agree": 3, "disagree": 0}, "mean_difference": 1.77, "mean_absolute_difference_as_percent_of_the_mean_size": 11.3, "mean_absolute_difference_in_changes_between_members_as_percent_of_their_mean_size": 16.7}}}, {"quantity": "the mean static electronic polarisability, in Å³", "methods_and_checks": ["ωB97M-V without its VV10 term, in PySCF, with all electrons in x2c-TZVPPall and diffuse functions. The polarisability is the electronic part alone, from the dipole in small static fields. The check that follows covers only the members that are marked as within it. On 16 measured polarisabilities (of hydrides, halides, three metallocenes and OsO4), ωB97M-V is off by a mean of 0.31 Å³ (3.6%), which passes the limit of 6% that was set beforehand, as do its trends."], "members": [{"member": "LaCl3", "ωB97M-V": 12.9}, {"member": "LaCl2(SH)", "ωB97M-V": 14.5}, {"member": "La(SH)3", "ωB97M-V": 17.8}]}]}